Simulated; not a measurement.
{"formula": "TlTbS2", "space_group": "R-3m", "property": "effective masses", "method": {"name": "r²SCAN+rVV10 without spin–orbit coupling or phonons, as the bare bands' conductivity masses, averaged over each edge's carriers at 300 K", "program": "Our DFT code and BoltzTraP2 26.3.1", "known_error": "We have no test with 4f electrons in the core, and in our tests against HSE06 with spin–orbit coupling, r²SCAN's mean masses were 8% off for the electrons of 12 semiconductors and 13% off for the holes of nine, which were mostly too light."}, "notes": ["A carrier's mass is the harmonic mean over directions.", "The distance to the next band is the least at one k-point, among the states within 0.1 eV of the edge.", "Spin–orbit coupling on its heavy atoms can change the masses markedly.", "Real 4f levels, which are left out, can lie within the gap, and then take the place of a band edge.", "Coordinates of k are in the reciprocal axes of the conventional cell.", "The remaining notes are on the crystal's structure and ground state.", "Tb is calculated as trivalent, with its 4f electrons held in the core, so their moment and levels are left out. Its PAW file is pslibrary's, regenerated with an added f projector that was set by agreement with VASP.", "The gap in r²SCAN+rVV10 is typically 20 to 30% too narrow, by our tests.", "With spin–orbit coupling a gap in r²SCAN+rVV10 is usually too narrow, so it needn't be nearer the real one than the gap without.", "The ground state's values with spin–orbit coupling are our DFT code's without it, plus the changes that VASP finds in r²SCAN, since our DFT code can't add it with our PAW files that hold 4f electrons in the core."], "caution": "The crystal's structure or ground state is in some doubt; see the notes after the results.", "structure": {"cell": {"a": 4.006, "c": 22.365}, "sites": [["Tl", "3a", 0, 0, 0], ["Tb", "3b", 0, 0, 0.5], ["S", "6c", 0, 0, 0.2337]], "relaxed_in": "r²SCAN+rVV10", "starting_structure": "a calculated one from the Materials Project"}, "values": {"electron_mass_mₑ": 1.0, "electron_masses_by_direction_mₑ": {"in the ab plane": 1.1, "along c": 0.94}, "electron_density_of_states_mass_mₑ": 3.1, "effective_density_of_conduction_states_at_300_K_per_cm3": 1.4e+20, "conduction_bottom_at": "near k = (0, 0.46, 1.04)", "distance_to_the_next_conduction_band_eV": 0.02, "hole_mass_mₑ": 0.36, "hole_masses_by_direction_mₑ": {"in the ab plane": 0.58, "along c": 0.2}, "hole_density_of_states_mass_mₑ": 0.39, "effective_density_of_valence_states_at_300_K_per_cm3": 6.2e+18, "valence_top_at": "zone-boundary point k = (0, 0, 1.5)", "distance_to_the_next_valence_band_eV": 1.04}, "ground_state": {"method": "r²SCAN+rVV10", "program": "our DFT code", "energy_above_hull_meV_per_atom": 0, "magnetic_order_without_4f_moments": "none"}, "notes_on_the_results": {"notes": ["The remaining notes are on the crystal's structure and ground state.", "The ground state's band edges weren't searched for again with spin–orbit coupling, so its gap with that may be too wide."]}, "run_times": {"this_property": ["Our DFT code, r²SCAN+rVV10 single point with band energies, 6 runs (4 atoms, 100 k-points): from 5 s (bands at 58 k-points) to 10 s (bands at 320 k-points) on 4 vCPUs, summing to 42 s.", "BoltzTraP2, band interpolation and Boltzmann transport (4 atoms, 3 bands, 626 irreducible k-points): 32 s on 4 vCPUs (AMD EPYC).", "Together these used 4.9 vCPU-minutes."]}}